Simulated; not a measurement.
{"formula": "Ca4LaO(BO3)3", "space_group": "Cm", "property": "the elastic constants, and the bulk, shear and Young's moduli", "method": {"name": "small strains, starting from the crystal as relaxed in PBE", "program": "our DFT code", "run_in": "PBE", "as_run": ["Our DFT code strained the relaxed crystal, in PBE."], "in_general": "The cell is strained slightly along each independent direction, its atoms are relaxed, and the elastic constants are read from the stresses, in the ground state's own method and magnetic order. The moduli are Hill's means for a dense polycrystal at 0 K. They say how a perfect crystal gives at first, and nothing of when it yields or breaks. Our DFT code, VASP or ABINIT gives the forces and stresses, and our own scripts fit the constants to them. Outside our DFT code they also relax the atoms, and they correct VASP's stress for its cutoff."}, "notes": ["Our DFT code strained the relaxed crystal, in PBE."], "structure": {"cell": {"a": 8.206, "b": 16.208, "c": 3.655, "beta": 101.43}, "sites": [["Ca", "4b", 0, 0.1143, 0], ["Ca", "4b", 0.1278, 0.3192, 0.3386], ["La", "2a", 0.3537, 0, 0.668], ["B", "2a", 0.7401, 0, 0.3766], ["B", "4b", 0.3109, 0.1963, 0.7554], ["O", "2a", 0.1753, 0, 0.0845], ["O", "2a", 0.5669, 0, 0.2826], ["O", "4b", 0.1579, 0.1694, 0.5577], ["O", "4b", 0.3202, 0.2715, 0.9382], ["O", "4b", 0.3248, 0.4255, 0.4233], ["O", "4b", 0.453, 0.1485, 0.7643]], "relaxed_in": "PBE", "starting_structure": "a measured one from the Crystallography Open Database"}, "values": {"bulk_modulus_in_GPa": 92, "shear_modulus_in_GPa": 38, "Young's_modulus_in_GPa": 101}, "notes_on_the_results": {"notes": ["Elastic constants in GPa (atoms relaxed under strains of about 1%, x along a and y in the plane of a and b): C₁₁ = 147, C₁₂ = 60.0, C₁₃ = 72.7, C₂₂ = 150, C₂₃ = 59.8, C₃₃ = 148, C₄₄ = 31.9, C₅₅ = 37.8, C₆₆ = 40.4, C₁₅ = 0.6, C₂₅ = 2.7, C₃₅ = 4.9, C₄₆ = 6.7.", "A polycrystal, by Hill's mean: bulk modulus 92.1 GPa, shear modulus 38.2 GPa, Young's modulus 101 GPa, Poisson's ratio 0.32."]}, "run_times": {"this_calculation": ["Our DFT code, PBE relaxation in a fixed cell for the elastic constants, 9 runs (18 atoms, 81 k-points): from 6 s (1 step) to 19 s (7 steps) on 16 vCPUs, summing to 2.0 min."]}}